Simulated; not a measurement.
{"formula": "Pd4Cu3Te", "space_group": "Fmmm", "property": "Bader charges", "method": {"name": "r²SCAN, with Bader's analysis of the density", "program": "our DFT code", "known_error": "In our tests on over 100 crystals, our DFT code's and VASP's mean charges of an element differed by 0.01 e in the median, and by about 0.3 e at most, in perchlorates, where our DFT code's match a calculation with all the electrons."}, "notes": ["A Bader charge is not an oxidation state: in a salt it's usually smaller, and in an alloy it also counts how the atoms share the space.", "Our own script averages the atoms' charges, and gives any maximum of the density on a bond between two like atoms of a non-metal or metalloid to those atoms.", "Electrons between the atoms, as in an electride, count as an atom's unless the density has a maximum there.", "The values leave out spin–orbit coupling."], "values": {"mean_charges_e": {"Pd": -0.26, "Cu": 0.24, "Te": 0.32}, "mean_basin_volumes_Å3": {"Pd": 15.9, "Cu": 11.6, "Te": 18.0}}, "structure": {"cell": {"a": 5.809, "b": 7.119, "c": 11.261}, "sites": [["Pd", "16j", 0.25, 0.25, 0.1277], ["Cu", "4a", 0, 0, 0], ["Cu", "8i", 0, 0, 0.2427], ["Te", "4b", 0, 0, 0.5]], "relaxed_in": "r²SCAN", "starting_structure": "a calculated one from the Alexandria database"}, "ground_state": {"method": "r²SCAN", "program": "our DFT code", "energy_above_hull_meV_per_atom": 62, "magnetic_order": "none"}, "run_times": {"this_property": ["Our DFT code, r²SCAN single point with Bader charges (8 atoms, 720 k-points): 41 s on 4 vCPUs (AMD EPYC)."]}}